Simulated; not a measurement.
{"formula": "CaB2N2H10", "space_group": "C2", "property": "lattice thermal conductivity", "of": {"temperature_K": 300}, "method": {"name": "the phonons' Boltzmann equation with three-phonon, four-phonon and isotope scattering, and wave-like tunnelling between branches, on forces from r²SCAN+rVV10", "program": "The DFT code, phono3py 4.13 and FourPhonon 1.3, with our own scripts for the force constants", "known_error": "In our tests near 300 K, some in PBEsol, crystals that were too anharmonic for this method or had imaginary modes came out at 0.3 to 4 times the measured value."}, "notes": ["The crystal is taken as perfectly ordered, and any mixing of its elements on one kind of site, as in a solid solution, would usually lower the conductivity, and greatly if their masses differ widely.", "An element's sites are numbered in the order in which the structure lists them.", "Wavevectors q are in the reciprocal axes of the conventional cell.", "The remaining notes are on the crystal's structure and ground state.", "The gap in r²SCAN+rVV10 is typically 20 to 30% too narrow, by our tests."], "caution": "Some of these results are doubtful; see the notes after them.", "values": {"conductivity_W_per_m_K": null}, "structure": {"cell": {"a": 9.037, "b": 4.201, "c": 6.316, "beta": 93.45}, "sites": [["Ca", "2a", 0, 0, 0], ["B", "4c", 0.1713, 0.5087, 0.2168], ["N", "4c", 0.1679, 0.098, 0.7147], ["H", "4c", 0.0746, 0.6628, 0.3026], ["H", "4c", 0.1356, -0.0133, 0.5767], ["H", "4c", 0.1515, 0.2281, 0.2593], ["H", "4c", 0.1474, 0.5388, 0.0211], ["H", "4c", 0.1569, 0.3338, 0.6812]], "relaxed_in": "r²SCAN+rVV10", "starting_structure": "a calculated one from the Materials Project"}, "ground_state": {"method": "r²SCAN+rVV10", "program": "dft", "energy_above_hull_meV_per_atom": 37, "magnetic_order": "none"}, "notes_on_the_results": {"notes": ["The conductivity isn't settled, since the calculation gives its phonons a mean width of 27.7% of their frequencies, counting none as over 100%, which is too wide for the method, whose limit is 8%. That width may be the method's error, since the crystal has stiff bonds, with phonons up to 3526 cm⁻¹, and where such bonds swing, as in a molecular ion, this method can overstate four-phonon scattering. Without four-phonon scattering, whose calculated rates are unsure once they are so high, the mean width would be 3.4%. The fitted force constants give no imaginary phonon.", "Much of the heat would pass by tunnelling between modes, which this method overestimates in a crystal of weakly bound layers, chains or molecules. The solution itself came to 2.54 W/(m K), as a mean over directions. That and the figures below may be far off, and count as no values. In our tests, crystals that were too anharmonic mostly came out at 0.4 to 0.9 times their measured conductivities, but CuI at 4 times. The force constants were fitted to the forces in 142 randomly displaced supercells, with Born charges found by perturbation theory with r²SCAN.", "By direction, the solution came to 2.33 W/(m K) along a, 3.33 along b and 1.93 along c, and its principal values are 1.83, 2.46 and 3.33. The lowest lies 23° from c. The lowest isn't settled, since much of it is tunnelling between modes, which this method overestimates across weakly bound layers or chains.", "The heat capacity is 2.00 MJ/(m³ K). In displacements as large as classical thermal motion's, the cubic forces are 17% of the harmonic ones. The strongest bonds set that figure, which says little of a loosely held atom. Over all the modes, most of which carry little heat, the phonons' widths are on average 27.7% of their frequencies, and would be 3.4% without four-phonon scattering. Four-phonon collisions make 39% of the scattering of those that carry the heat.", "Half of the heat is carried by phonons below 54 cm⁻¹, and nine tenths below 96, in a spectrum that reaches 3526 and whose widest gap runs from 2406 to 3461. Half is carried by free paths of over 9.9 nm, in modes that hold 0.87% of the heat capacity. Half is carried by phonons that are faster than 3.3 km/s, and half by those that live longer than 3.1 ps. These medians follow whichever modes still carry the heat, so more scattering can raise them.", "By frequency, 21% of the heat is carried below 40 cm⁻¹, and from there, in steps of 20 cm⁻¹, the shares are 37, 20, 14, 3 and 1%, with 4% above 140. By branch, counted from the lowest at each wavevector, the first 6 carry 27, 33, 35, 0, 0 and 1%, and the other 39 together 3%.", "These are the 8 modes with the largest shares of the heat on this mesh of 450 wavevectors, each with its number of equivalent wavevectors, its frequency, speed and lifetime, and their joint share: branch 3 at q = (1/5, 0, 0), ×2, 43 cm⁻¹, 5.7 km/s, 13 ps, 8.3%; branch 3 at q = (0, 1/9, 0), ×2, 46 cm⁻¹, 4.9 km/s, 7.0 ps, 4.3%; branch 3 at q = (1/5, 1/9, 0), ×4, 65 cm⁻¹, 5.2 km/s, 3.1 ps, 3.6%; branch 3 at q = (0, 0, 1/5), ×2, 54 cm⁻¹, 4.6 km/s, 4.0 ps, 2.7%; branch 2 at q = (1/5, 0, −1/5), ×2, 40 cm⁻¹, 3.6 km/s, 7.8 ps, 2.5%; branch 1 at q = (1/5, 1/9, 0), ×4, 24 cm⁻¹, 3.1 km/s, 6.4 ps, 2.5%; branch 2 at q = (0, 1/9, 1/5), ×4, 41 cm⁻¹, 3.4 km/s, 4.6 ps, 2.5%; branch 2 at q = (1/5, 1/9, 0), ×4, 36 cm⁻¹, 3.0 km/s, 5.1 ps, 1.9%. The modes nearest Γ also stand for the longer waves that the mesh misses, so their shares, and those of the lowest frequencies, depend on the mesh. The four-phonon rates are sampled at random, so the lifetime and share of a mode that is scattered mostly that way can be far off.", "It would be 41% higher without four-phonon scattering, the same with one isotope of each element, and 1% lower by relaxation times, which treat every collision as resisting the flow. Tunnelling between modes gives 57% of it, or 1.4 W/(m K), which is left out of the shares of the heat above. Our own correction for the longest sound waves, which phono3py's mesh samples poorly, gives 8% of the conductivity. In grains of 100 nm, whose walls scatter every phonon, it is 2.37 W/(m K), or 93% as much. That includes 1.4 W/(m K) of tunnelling, which was calculated again with the walls' scattering added to the modes' widths. Of the heat in those grains, tunnelling aside, half is carried below 58 cm⁻¹ and nine tenths below 98, and the lowest three branches carry 95%. Tunnelling isn't calculated again for the mean values without four-phonon scattering and with one isotope of each element, but is held at 1.4 W/(m K).", "By the fitted force constants, the lowest optical mode at Γ is 139 cm⁻¹, moving the atoms mostly along b, with 63% of its kinetic energy on N and 26% on H (13% on H2 and 11% on H5); and the lowest mode of the waves that double the cell, at q = (0, 0, 1/2), is 25 cm⁻¹, moving the atoms mostly along a, with 39% of its kinetic energy on Ca, 28% on N and 23% on B. Under 40 cm⁻¹ the fit can be off by tens of cm⁻¹, and can hide a weak instability. A mode can be low because its atoms are heavy, so these shares needn't show which atom is held most loosely.", "At 300 K its phonons are strongly damped. Heat then also shifts their frequencies, which is left out, and can change the value by a third or more. The widths and the four-phonon share may be too high, and the conductivity too low, since the crystal has stiff bonds, with phonons up to 3526 cm⁻¹, and where such bonds swing, as in a molecular ion, this method can overstate four-phonon scattering. Hydrogen's zero-point motion is large, and its effect on the force constants is left out. In our test, r²SCAN gave LiH 1.5 times its measured conductivity, and NaH 3 times a pressed pellet's.", "In its harmonic spectrum, by frozen waves, a mode at Γ or on the zone's boundary is too soft, beside the calculation's noise, to be sure of its frequency or that it's real."]}, "run_times": {"this_property": ["Drawing of randomly displaced supercells: 3 s on 4 vCPUs (AMD EPYC).", "r²SCAN+rVV10 single point, 124 runs: from 4 s to 8 s (both of those: 60 atoms, 2×2×2 k-mesh) on 16 vCPUs, summing to 12 min.", "r²SCAN+rVV10 single point, 22 runs: from 9 s (45 atoms, 2×2×2 k-mesh) to 18 s (60 atoms, 6 k-points) on 4 vCPUs (AMD EPYC), summing to 5.1 min.", "r²SCAN DFPT permittivity and Born charges with their ground state (15 atoms, 72 k-points, further k-points of its own for the field's response): 8 s on 16 vCPUs (AMD EPYC).", "phono3py and FourPhonon, phonon Boltzmann transport with three-phonon scattering and randomly sampled four-phonon processes, after a fit of force constants to given forces (15 atoms, 450 three-phonon q-points): 8.5 min on 16 vCPUs (AMD EPYC).", "Together these used 5.9 vCPU-hours."]}}